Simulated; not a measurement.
{"series": "Core levels after a step on α-cristobalite SiO₂(101) with 4.9 single silanols per nm²: first M(C₅H₅)₂ binds at O–H and loses Cp as CpH; and in this step H₂O replaces the grafted group's Cp with OH, releasing CpH", "what_changes": "the central atom M", "about": "These values are gathered from the members' own records, and the series may have further members that aren't given here. A pair of members is compared in the methods that have both. The methods disagree on it if two put it in opposite orders, each by more than any stated margin, and it's otherwise too close to tell if one is within that margin. Signs are counted likewise. A percentage is null where the mean size is within the margin. Agreement between methods doesn't show that they're right.", "quantities": [{"quantity": "O 1s binding energy from the clean face's vacuum level, in eV", "methods_and_checks": ["Plane-wave PAW DFT in VASP 6.6.1, as the difference of total energies with and without a core hole, corrected on a surface for the hole's periodic images. Each functional takes the same structure, which r²SCAN+rVV10 in our DFT code relaxed, mostly from a learned potential's proposal. Each element's binding energies are tied to one measured line, so the functionals' agreement on their size shows little, and it's their changes between members that test them. The runs have a frozen core, and on our test molecules r²SCAN's 2p shifts of Al, Si, P and S were on average 6 to 7% larger than all-electron PySCF's, by up to 0.6 eV, and some metals' were off by as large a share or more. A small shift whose initial- and final-state parts nearly cancel can be off by a larger one. A member with unlike atoms of an element gives the sort that its note names. Unless the quantity names an element, that atom can be of another element from one member to the next, as the one that binds comes first. Outside metals each face has its own zero, its vacuum level, so a change of binding energy between faces includes that of their potentials, and spectra wouldn't show it as it stands. Members can differ in their site and coverage, and their own records have the known errors."], "members": [{"member": "Fe", "note": "1s of O in FeHO, bonded to H and Fe; its own record has a doubt; its sort is unchecked against measurements", "r²SCAN": 537.11, "HSE06": 537.04, "PBEsol": 537.2}, {"member": "Mg", "note": "1s of O in HMgO, bonded to H and Mg; its sort is unchecked against measurements", "r²SCAN": 536.97, "HSE06": 536.91, "PBEsol": 537.03}], "agreement": {"margin": 0.1, "all methods": {"on_each_member's_sign": {"agree": 2, "disagree": 0}, "on_each_pair's_order": {"agree": 1, "disagree": 0}}, "HSE06 against r²SCAN": {"on_each_member's_sign": {"agree": 2, "disagree": 0}, "on_each_pair's_order": {"agree": 1, "disagree": 0}, "mean_difference": -0.065, "mean_absolute_difference_as_percent_of_the_mean_size": 0.0, "mean_absolute_difference_in_changes_between_members_as_percent_of_their_mean_size": 7.1}, "PBEsol against r²SCAN": {"on_each_member's_sign": {"agree": 2, "disagree": 0}, "on_each_pair's_order": {"agree": 1, "disagree": 0}, "mean_difference": 0.075, "mean_absolute_difference_as_percent_of_the_mean_size": 0.0, "mean_absolute_difference_in_changes_between_members_as_percent_of_their_mean_size": 21.4}}}, {"quantity": "shift from the substrate's own line, of a surface atom that the species has changed, in eV", "methods_and_checks": ["Plane-wave PAW DFT in VASP 6.6.1, as the difference of total energies with and without a core hole, corrected on a surface for the hole's periodic images. Each functional takes the same structure, which r²SCAN+rVV10 in our DFT code relaxed, mostly from a learned potential's proposal. Each element's binding energies are tied to one measured line, so the functionals' agreement on their size shows little, and it's their changes between members that test them. The runs have a frozen core, and on our test molecules r²SCAN's 2p shifts of Al, Si, P and S were on average 6 to 7% larger than all-electron PySCF's, by up to 0.6 eV, and some metals' were off by as large a share or more. A small shift whose initial- and final-state parts nearly cancel can be off by a larger one. A member with unlike atoms of an element gives the sort that its note names. Unless the quantity names an element, that atom can be of another element from one member to the next, as the one that binds comes first. Outside metals each face has its own zero, its vacuum level, so a change of binding energy between faces includes that of their potentials, and spectra wouldn't show it as it stands. Members can differ in their site and coverage, and their own records have the known errors."], "members": [{"member": "Fe", "note": "1s of surface O bonded to Si, and to Fe of the species; its own record has a doubt; its sort is unchecked against measurements. Its energy was slow to settle, probably as electrons drifted into a level that the hole pulls down, so every functional's value may include some or all of that transfer.", "r²SCAN": -1.68, "HSE06": -1.71, "PBEsol": -1.53}, {"member": "Mg", "note": "1s of surface O bonded to Si, and to Mg of the species; its sort is unchecked against measurements", "r²SCAN": -2.03, "HSE06": -2.05, "PBEsol": -1.93}], "agreement": {"margin": 0.1, "all methods": {"on_each_member's_sign": {"agree": 2, "disagree": 0}, "on_each_pair's_order": {"agree": 1, "disagree": 0}}, "HSE06 against r²SCAN": {"on_each_member's_sign": {"agree": 2, "disagree": 0}, "on_each_pair's_order": {"agree": 1, "disagree": 0}, "mean_difference": -0.025, "mean_absolute_difference_as_percent_of_the_mean_size": 1.3, "mean_absolute_difference_in_changes_between_members_as_percent_of_their_mean_size": 2.9}, "PBEsol against r²SCAN": {"on_each_member's_sign": {"agree": 2, "disagree": 0}, "on_each_pair's_order": {"agree": 1, "disagree": 0}, "mean_difference": 0.125, "mean_absolute_difference_as_percent_of_the_mean_size": 6.7, "mean_absolute_difference_in_changes_between_members_as_percent_of_their_mean_size": 14.3}}}]}